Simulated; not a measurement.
{"formula": "C14H20N2O10", "space_group": "P-1", "property": "band gap under pressure", "method": {"name": "r²SCAN+rVV10, from cells of slightly less and more volume with the shape and atoms relaxed, at 0 K", "program": "dft", "known_error": "In our tests of r²SCAN on nine mostly stiff crystals without moments, the gap's dE/d ln V was on average 1.0 eV from the measured one and its dE/dP 7 meV per GPa, though a soft crystal's error per GPa can be many times that."}, "notes": ["Its molecules, chains or layers are only weakly bound to one another, so the modulus, and any slope per GPa, is rough.", "The remaining notes are on the crystal's structure and ground state.", "In a crystal of molecules, the gap in r²SCAN+rVV10 was typically 35 to 45% narrower than by G₀W₀ in our tests."], "caution": "Some of these results are doubtful; see the notes after them.", "structure": {"cell": {"a": 4.985, "b": 8.177, "c": 9.688, "alpha": 78.17, "beta": 88.42, "gamma": 84.03}, "sites": [["C", "2i", 0.0488, 0.3307, 0.498], ["C", "2i", 0.159, 0.613, 0.4199], ["C", "2i", 0.2138, 0.4425, 0.4156], ["C", "2i", 0.244, 0.155, 0.2541], ["C", "2i", 0.4035, 0.6213, 0.1209], ["C", "2i", 0.4696, 0.2132, 0.3284], ["C", "2i", 0.431, 0.4903, 0.7592], ["H", "2i", 0.0787, 0.197, 0.5002], ["H", "2i", 0.0619, 0.9716, 0.228], ["H", "2i", 0.1793, 0.439, 0.12], ["H", "2i", 0.2257, 0.9365, 0.9367], ["H", "2i", 0.2885, 0.1217, 0.8796], ["H", "2i", 0.2817, 0.7051, 0.3609], ["H", "2i", 0.2662, 0.5564, 0.809], ["H", "2i", 0.3399, 0.4088, 0.7012], ["H", "2i", 0.3455, 0.8095, 0.731], ["H", "2i", 0.4973, 0.1348, 0.4343], ["O", "2i", 0.0995, 0.2536, 0.1676], ["O", "2i", 0.182, 0.0343, 0.8619], ["O", "2i", 0.2143, -0.005, 0.2884], ["O", "2i", 0.2037, 0.5588, 0.0718], ["O", "2i", 0.4586, 0.7634, 0.0682], ["N", "2i", 0.4217, 0.3881, 0.3319]], "relaxed_in": "r²SCAN+rVV10", "starting_structure": "a measured one from the Crystallography Open Database"}, "values": {"gap_slope_with_pressure_meV_per_GPa": -69.9, "gap_slope_with_log_volume_eV": 1.0, "least_direct_gap_slope_with_log_volume_eV": 0.7, "hydrostatic_bulk_modulus_GPa": 14.3}, "ground_state": {"method": "r²SCAN+rVV10", "program": "dft", "energy_above_hull_meV_per_atom": 168, "band_gap_eV": 2.89, "magnetic_order": "none"}, "notes_on_the_results": {"notes": ["With 2% less and more volume (steps of 0.02 in ln V), and the shape and atoms relaxed, the pressure changes by +0.31 and −0.26 GPa, which is a bulk modulus of 14.3 GPa. Each 1% of volume changes a by 0.39%, b by 0.27% and c by 0.29%, and the angles too.", "The r²SCAN+rVV10 gap changes by −20 meV when squeezed and by +20 meV when stretched, so dE/d ln V is 1.00 eV and dE/dP is −69.9 meV per GPa.", "The least direct gap changes by −14 meV when squeezed and by +14 meV when stretched, so its dE/d ln V is 0.70 eV and its dE/dP is −48.8 meV per GPa.", "A slope of under 1 eV in the volume is within the method's error, so even its sign is unsure.", "The remaining notes are on the crystal's structure and ground state.", "Its volume ends 8% smaller than in the measured structure from which it began. The calculation leaves out thermal and zero-point expansion."]}, "run_times": {"this_property": ["r²SCAN+rVV10 relaxation in a fixed cell, 11 runs (46 atoms, 112 k-points): from 14 s (1 step) to 52 s (10 steps) on 16 vCPUs (AMD EPYC), summing to 6.6 min.", "r²SCAN+rVV10 single point with band energies, 3 runs (46 atoms, 24 k-points): from 10 s (bands at 73 k-points) to 14 s (bands at 67 k-points) on 16 vCPUs (AMD EPYC), summing to 35 s.", "Together these used 1.9 vCPU-hours."]}}